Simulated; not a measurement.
{"formula": "Li2TlAlTe4", "space_group": "I-4", "property": "band gap", "method": {"name": "HSE06, without phonons or spin–orbit coupling, but for the values that name the coupling", "program": "dft", "known_error": "In our tests on 56 compounds of Tl, Pb or Bi, HSE06 without spin–orbit coupling missed the measured gap by 0.5 eV on average, and was usually too wide."}, "notes": ["The change that spin–orbit coupling makes to the gap is from HSE06 made self-consistent with it.", "In our tests on 16 gaps under 4 eV, HSE06 with the coupling was 0.2 eV narrower than measured on average, and it can be 1 eV narrower in an ionic crystal.", "Coordinates of k are in the reciprocal axes of the conventional cell."], "values": {"band_gap_eV": 1.68, "gap_type": "indirect", "valence_top_at": "Γ", "conduction_bottom_at": "zone-boundary point k = (0, 0, 1)", "least_direct_gap_eV": 1.97, "least_direct_gap_at": "Γ", "band_gap_with_spin_orbit_eV": 1.42, "least_direct_gap_with_spin_orbit_eV": 1.68}, "structure": {"cell": {"a": 6.405, "c": 12.332}, "sites": [["Li", "2a", 0, 0, 0], ["Li", "2c", 0, 0.5, 0.25], ["Tl", "2b", 0, 0, 0.5], ["Al", "2d", 0, 0.5, 0.75], ["Te", "8g", 0.2316, 0.2496, 0.8671]], "relaxed_in": "r²SCAN+rVV10", "starting_structure": "a calculated one from the Open Quantum Materials Database"}, "ground_state": {"method": "r²SCAN+rVV10", "program": "dft", "energy_above_hull_meV_per_atom": 44, "band_gap_eV": 1.24, "band_gap_with_spin_orbit_eV": 1.01, "magnetic_order": "none"}, "run_times": {"this_property": ["HSE06 single point with band energies (8 atoms, 75 k-points, bands at 6 k-points): 32 s on 16 vCPUs (Intel Xeon).", "HSE06 single point (8 atoms, 16 k-points): 9 s on 16 vCPUs (Intel Xeon).", "HSE06+SOC single point (8 atoms, 16 k-points): 38 s on 16 vCPUs (Intel Xeon).", "Together these used 21 vCPU-minutes."]}}